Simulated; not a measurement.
{"formula": "C2H8Cl3CuN", "space_group": "C2/c", "property": "relaxed structure and formation energy", "method": {"name": "r²SCAN+rVV10", "program": "dft", "known_error": "On molecular and organic crystals with hydrogen in our tests, none with a Hubbard U, it put 14 formation energies 0.1 eV per atom below their measured enthalpies, and made volumes 5% too small, on average. Its competing phases and elements may have used one too. Put on one zero, their energies agreed within 0.13 meV per atom in nine of ten, but about one magnetic run in fifty ended in another state."}, "notes": ["The hull is built from a list of measured and predicted phases of these elements, in the same method. Most of those were relaxed by a learned potential and then loosely by DFT, which in a few left the potential's cell as it was.", "In our tests the cohesive energies of 22 transition metals missed by 0.4 eV per atom on average, and a compound carries its elements' errors in proportion.", "The formation energy leaves out zero-point energy, which matters with so much hydrogen, and in our tests those of compounds rich in N–H bonds lay 0.06 to 0.19 eV per atom below their measured enthalpies.", "An organic compound can lie far above the hull and still keep, since its bonds change only over high barriers.", "The groups are judged by their atoms' distances, and leave out bonds to metals.", "A label such as H1 counts that element's sites, in the structure's order.", "The formation energy is relative to N₂ molecules, H₂ molecules, fcc Cu, graphite and Cl₂ molecules.", "Another structure of this formula may hold other molecules, as an isomer does, and then isn't a form of the same compound.", "r²SCAN binds monovalent Cu in halides too weakly against divalent Cu and the metal, by 0.3 to 0.5 eV for each Cu atom in our tests against measurement. So it makes the real CuCl, CuBr and CuI unstable, and halides with less Cu too stable.", "Its gap is called direct or indirect in the zone of the magnetic cell, which is twice as large as the crystal's primitive cell and folds its bands.", "Without a U, the gap in r²SCAN+rVV10 of a compound with moments on an open d shell can be several times too narrow.", "r²SCAN+rVV10 can choose the wrong magnetic order, or give one to a crystal that really has none."], "structure": {"cell": {"a": 17.649, "b": 8.186, "c": 11.769, "beta": 125.47}, "sites": [["N", "8f", 0.1406, 0.0265, 0.2639], ["H", "8f", 0.0829, 0.0232, 0.1619], ["H", "8f", 0.0981, 0.1733, 0.8271], ["H", "8f", 0.1239, 0.1043, 0.3154], ["H", "8f", 0.1634, 0.2244, 0.7608], ["H", "8f", 0.1999, 0.2088, 0.2148], ["H", "8f", 0.2221, 0.3887, 0.6206], ["H", "8f", 0.2204, 0.1346, 0.9309], ["H", "8f", 0.2404, 0.007, 0.2208], ["Cu", "8f", 0.0347, 0.3803, 0.4208], ["C", "8f", 0.1569, 0.1389, 0.8253], ["C", "8f", 0.221, 0.0931, 0.2703], ["Cl", "8f", 0.0477, 0.3495, 0.9835], ["Cl", "8f", 0.075, 0.113, 0.4604], ["Cl", "8f", 0.1195, 0.4196, 0.3328]], "relaxed_in": "r²SCAN+rVV10", "before_relaxation": {"source": "a calculated one from the Materials Project", "space_group": "C2/c", "cell": {"a": 17.83, "b": 8.773, "c": 12.149, "beta": 125.03}, "sites": [["N", "8f", 0.1461, 0.0235, 0.2816], ["H", "8f", 0.0824, 0.0309, 0.1899], ["H", "8f", 0.1017, 0.164, 0.8371], ["H", "8f", 0.1384, 0.0946, 0.3429], ["H", "8f", 0.1618, 0.2133, 0.7657], ["H", "8f", 0.1898, 0.1899, 0.2081], ["H", "8f", 0.2202, 0.3902, 0.6339], ["H", "8f", 0.2235, 0.1399, 0.9347], ["H", "8f", 0.2323, 0.0027, 0.2136], ["Cu", "8f", 0.0345, 0.3839, 0.421], ["C", "8f", 0.16, 0.1349, 0.8337], ["C", "8f", 0.2178, 0.0848, 0.2667], ["Cl", "8f", 0.0488, 0.3648, 0.9867], ["Cl", "8f", 0.0653, 0.1294, 0.4516], ["Cl", "8f", 0.1203, 0.4173, 0.3393]]}}, "values": {"formation_energy_eV_per_atom": -0.467, "energy_above_hull_meV_per_atom": 62, "cohesive_energy_eV_per_atom": 3.6, "band_gap_eV": 1.2, "gap_is_direct": true, "least_direct_gap_eV": 1.2, "density_g_per_cm3": 2.07, "volume_Å3_per_atom": 11.54, "magnetic_order": "antiferromagnetic", "kind_of_order_is_decided_in_this_method": true, "net_moment_μB_per_formula_unit": 0.0, "covalent_groups_of_non_metals_per_formula_unit": {"C2H8N": 1}, "dimensions_of_bonding": 1, "is_polar": false, "nearest_neighbours_Å": {"N–H": 1.03, "H–C": 1.09, "Cu–Cl": 2.26}, "neighbours": {"N": "2 H at 1.03 Å (106° apart) and 2 C at 1.48 Å (C–N–C 114°)", "H1 and H3": "1 N at 1.03 Å, facing 1 Cl at 2.32 to 2.39 Å (N–H···Cl 135 to 144°)", "H2, H4, H5, H6, H7 and H8": "1 C at 1.09 Å", "Cu": "5 Cl (4 at 2.26 to 2.31 and 1 at 2.64 Å)", "C1 and C2": "3 H at 1.09 Å and 1 N at 1.48 Å", "Cl1": "2 Cu at 2.30 and 2.31 Å (94° apart)", "Cl2": "1 Cu at 2.26 Å", "Cl3": "2 Cu at 2.28 and 2.64 Å (89° apart)"}, "shortest_distances_of_other_pairs_Å": {"Cu–Cu": 3.39}, "lowest_mixture_of_other_formulas": [{"formula": "NH4Cl", "space_group": "P-43m", "share_of_atoms": 0.4, "formation_energy_eV_per_atom": -0.706, "structure_is_from": "the Materials Project"}, {"formula": "CH4", "space_group": "I-43m", "share_of_atoms": 0.333, "formation_energy_eV_per_atom": -0.258, "structure_is_from": "the Materials Project"}, {"formula": "CuCl2", "space_group": "C2/m", "share_of_atoms": 0.2, "formation_energy_eV_per_atom": -0.804, "structure_is_from": "the Materials Project"}, {"formula": "C", "share_of_atoms": 0.067}], "energy_above_that_mixture_meV_per_atom": 62}, "notes_on_the_results": {"notes": ["DFT reaches this structure both by itself and after a learned potential has taken the relaxation's first steps. No distortion of lower symmetry was looked for, except any that an order of spins or orbitals brings, so the crystal may be unstable against one.", "Through its 5 Cl, Cu shares edges with 2 Cu. That count leaves out N and C.", "The strongest bonds, judged by their lengths, form chains and separate C₂H₈N groups, and the shortest contact between those is H–H at 2.31 Å. That joins two of one kind of part, and not parts of different kinds. Between atoms other than H it is N–Cl at 3.21 Å.", "Another structure of this formula, one from the Materials Project in space group P-1, lies 1 meV per atom below the crystal, which counts as a tie, and has nearly the same volume.", "The relaxed crystal is itself among the listed phases, one from the Materials Project, and the Materials Project or the COD lists a sample in its space group."]}, "run_times": {"relaxation_and_ground_state": ["The learned potential PET-MAD, first guess at the structure, which DFT may not use (60 atoms): 39 s on 4 vCPUs (AMD EPYC).", "r²SCAN+rVV10 single point, 18 runs: from 9 s (60 atoms, 18 k-points, light settings) to 34 s (120 atoms, 12 k-points, spin-polarised, light settings) on 16 vCPUs (AMD EPYC), summing to 6.5 min.", "r²SCAN+rVV10 relaxation, 8 runs (spin-polarised): from 15 s (60 atoms, 12 k-points, 2 steps) to 4.1 min (60 atoms, 100 k-points, 5 steps) on 16 vCPUs (AMD EPYC), summing to 12 min.", "r²SCAN+rVV10 single point with band energies, 2 runs (120 atoms, 50 k-points, spin-polarised): 2.7 min (bands at 30 k-points) and 3.5 min (bands at 14 k-points) on 16 vCPUs (AMD EPYC).", "Together these used 6.6 vCPU-hours."]}}